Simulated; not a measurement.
{"formula": "Ca2Pt4AgGa3", "space_group": "P-4m2", "property": "plasma frequency and Fermi velocity", "method": {"name": "r²SCAN", "program": "The DFT code and BoltzTraP2 26.3.1", "known_error": "In our tests on 28 metals, its plasma frequencies missed the measured ones by 13% in the median and were mostly too high, most of all in the magnets Fe and FeSn, at 1.7 and 2.6 times the measured."}, "notes": ["BoltzTraP2 interpolated the bands from 276 irreducible k-points. The sums over the Fermi surface are at 300 K, without spin–orbit coupling. The plasma frequency is Drude's, unscreened. All electrons are taken to have one mean free path λ, which isn't calculated. Correlations that make electrons heavier are left out."], "values": {"plasma_frequency_eV": 4.31, "rms_fermi_velocity_1e5_m_per_s": 6.28, "resistivity_times_mean_free_path_1e-16_ohm_m2": 17.3, "lowest_plasma_frequency_eV": 4.13, "highest_plasma_frequency_eV": 4.66, "resistivity_times_mean_free_path_along_best_axis_1e-16_ohm_m2": 15.9, "resistivity_times_mean_free_path_along_worst_axis_1e-16_ohm_m2": 18.1}, "structure": {"cell": {"a": 4.102, "c": 11.22}, "sites": [["Ca", "2g", 0, 0.5, 0.2527], ["Pt", "1a", 0, 0, 0], ["Pt", "1b", 0.5, 0.5, 0], ["Pt", "2g", 0, 0.5, 0.6535], ["Ag", "1c", 0.5, 0.5, 0.5], ["Ga", "1d", 0, 0, 0.5], ["Ga", "2g", 0, 0.5, 0.8701]], "relaxed_in": "r²SCAN", "starting_structure": "a calculated one from the Alexandria database"}, "ground_state": {"method": "r²SCAN", "program": "dft", "energy_above_hull_meV_per_atom": 53, "magnetic_order": "none"}, "notes_on_the_results": {"notes": ["The plasma frequency is 4.13 eV in the ab plane and 4.66 along c, with a root mean square of 4.31. On their own k-mesh, these sums have 0.34 states per eV and atom at the Fermi level.", "The resistivity times λ is 18.1 × 10⁻¹⁶ Ω m² in the ab plane and 15.9 along c, with a harmonic mean of 17.3."]}, "run_times": {"this_property": ["r²SCAN single point with band energies (10 atoms, 256 k-points, bands at 50 k-points): 33 s on 4 vCPUs (AMD EPYC).", "r²SCAN single point with band energies, 4 runs (10 atoms, 256 k-points): from 14 s (bands at 115 k-points) to 33 s (bands at 320 k-points) on 16 vCPUs (AMD EPYC), summing to 1.8 min.", "BoltzTraP2, band interpolation and Boltzmann transport, 3 runs (10 atoms): from 6 s (8 bands, 50 irreducible k-points) to 7 s (9 bands, 276 irreducible k-points) on 4 vCPUs (AMD EPYC), summing to 19 s.", "Together these used 32 vCPU-minutes."]}}